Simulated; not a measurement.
{"formula": "Bi(HSeO3)(SeO3)", "space_group": "Cc", "property": "point defect", "of": {"defect": "interstitial H"}, "method": {"name": "r²SCAN+rVV10 supercell at one k-point, searched from several starting structures in PBEsol, corrected for its size, and set against HSE06's band edges", "program": "VASP 6.6.1, with our DFT code for the band edges and the permittivity, and pydefect 0.10.1 for the correction", "known_error": "This sort of defect wasn't checked systematically, but donors' levels deeper than 0.1 eV were 0.4 eV from measured ones on average, and anion vacancies' 0.6 eV; formation energies were 0.5 eV off for Schottky and Frenkel pairs, nearly all in halides, and a like calculation of neutral oxygen vacancies was 0.8 eV off."}, "notes": ["The remaining notes are on the crystal's structure and ground state.", "Without spin–orbit coupling, a wide gap in r²SCAN+rVV10 of an oxide of Bi is typically within about 10% of the measured edge of absorption.", "With spin–orbit coupling a gap in r²SCAN+rVV10 is usually too narrow, so it needn't be nearer the real one than the gap without."], "caution": "The crystal's structure or ground state is in some doubt; see the notes after the results.", "values": {"host_band_gap_eV": 4.88, "stable_charges": [1, -1], "transition_levels": [{"charges": "+1/-1", "above_valence_band_eV": 2.85, "below_conduction_band_eV": 2.03}], "formation_energy_with_fermi_level_at_valence_band_top_eV": {"+1": -1.59, "0": 1.48, "-1": 4.1}, "formation_energy_with_fermi_level_in_mid_gap_eV": 0.84, "growth_for_these_energies": {"favours_the_defect": "most", "chemical_potentials_from_elements_at_0_K_eV": {"H": -1.02}, "in_equilibrium_with": ["the phases into which the crystal would decompose, in its place", "elemental Se", "solid Bi₂(SeO₃)₃ from the Materials Project", "solid Bi(HSeO₃)(SeO₃)·2H₂O (structure by analogy)"]}, "opposite_growth": {"chemical_potentials_from_elements_at_0_K_eV": {"H": -1.08}, "in_equilibrium_with": ["the phases into which the crystal would decompose, in its place", "O₂ gas at 1000 K and 1 bar", "solid Bi₂(SeO₃)₃ from the Materials Project", "solid SeO₂ from the Materials Project"], "adds_to_formation_energy_eV": 0.05}, "capture_of_a_carrier": {"charge_before": -1, "captures": "hole", "zero_phonon_line_eV": 2.62, "relaxation_energy_eV": 0.99, "mean_phonon_energy_meV": 68, "huang_rhys_factor": null, "classical_barrier_to_nonradiative_capture_eV": 0.67, "emission_peak_if_radiative_eV": 1.63, "emission_width_at_300_K_eV": 0.66}}, "structure": {"cell": {"a": 5.483, "b": 7.547, "c": 13.939, "beta": 89.24}, "sites": [["Bi", "4a", 0, 0.1936, 0], ["H", "4a", -0.0843, 0.1082, 0.7994], ["Se", "4a", 0.456, 0.0667, 0.1404], ["Se", "4a", 0.478, 0.3081, 0.822], ["O", "4a", 0.2599, 0.2468, 0.3576], ["O", "4a", 0.2215, 0.3257, 0.6235], ["O", "4a", 0.3267, 0.3543, 0.9256], ["O", "4a", 0.2435, 0.2313, 0.1299], ["O", "4a", 0.4093, -0.0261, 0.0276], ["O", "4a", 0.5592, 0.5278, 0.789]], "relaxed_in": "r²SCAN+rVV10", "starting_structure": "a calculated one from the Materials Project"}, "ground_state": {"method": "r²SCAN+rVV10", "program": "our DFT code", "energy_above_hull_meV_per_atom": 27, "magnetic_order": "none"}, "notes_on_the_results": {"notes": ["Charges from +1 to −1 were calculated, in a supercell of 120 atoms whose images lie 11.0 Å apart. There, at one k-point, VASP relaxed eleven defect structures with PBEsol, and then, with r²SCAN+rVV10, the best at each charge that the defect held. A relaxation stops, often at its first step in the second functional, once it is predicted to gain under 4 meV more in the first or 8 meV in the second, and that gain is counted. One that runs out of steps may have up to 50 meV left. The size correction (after Kumagai and Oba) uses a static permittivity of 8.6 to 18.9 by axis.", "Aligned by the mean electrostatic potential, HSE06's valence-band top lies 0.50 eV below r²SCAN+rVV10's, and its conduction-band bottom 0.38 eV above r²SCAN+rVV10's, whose gap is 4.00 eV with the supercell's settings. These values leave out spin–orbit coupling, which narrows the ground state's gap by 0.75 eV. Unless it is said below, a deep level stays put while those edges move, so its depth changes by that edge's shift.", "The level (+1/−1) takes more than one electron at once (negative U), and there the charge 0 lies 0.23 eV higher.", "At a charge of +1, it has 1 O at 1.04 Å, and one O atom has moved 0.8 Å towards it. At a charge of −1, it has 1 O at 1.02 Å, and one O atom has moved 1.4 Å off its site.", "These energies put the crystal 27 meV per atom above its competing phases, which is within the functional's error, so the chemical potentials are those at which those phases coexist. From H₂ gas at 1000 K and 1 bar, whatever else that would form, H⁺ costs −1.91 eV with the Fermi level at the valence-band top.", "At a charge of −1 the defect can capture a hole from the valence-band top, which frees 2.62 eV. The atoms then move, by 5.6 amu^½ Å in mass-weighted distance, and give 0.99 eV to phonons, so the emission peaks at 1.63 eV. Of that relaxation, 0.23 eV is the correction for the cell's size, mostly for the ions' polarisation beyond it. The motion and its forces are only those within the cell. By the forces that set off that motion, the phonons' mean energy is 68 meV, and so the Huang–Rhys factor is 15. That makes the band 0.61 eV wide at half its height in the cold, and 0.66 eV at 300 K. The two states' parabolas cross 0.67 eV up, which is the classical barrier to capture without light. Any error in HSE06's gap passes into these energies. This capture is at the level (0/−1), 2.62 eV above the valence-band top and 2.26 eV below the conduction-band bottom. That isn't among the levels above, since the state at a charge of 0 misses being stable by 0.23 eV where it comes nearest. In that state, with one unpaired electron and 77% of the atoms' spin on one Se and one O, it has 1 O at 1.02 Å, and 2 O atoms have moved 0.7 to 0.9 Å off their sites. Stiff modes rule the phonons' mean energy, and far softer ones the atoms' motion, so that Huang–Rhys factor can't be trusted. The hole is taken from its band's edge, though by this method it first traps itself in this crystal, by 0.57 eV, which would lower the zero-phonon line by as much. In our tests in GaN, this method's emission peaks were 0.15 to 0.9 eV too low.", "In r²SCAN+rVV10 the lowest state at a charge of −1 came from the proton's own structure, and lies 0.60 eV below the best from the other starting structures. From +1 to that state the H stays bonded to O, and one Se–O bond lengthens from 1.77 to 3.35 Å.", "H is bonded at −1 as it is at +1, so it isn't a hydride there, and the two electrons are on the host.", "H₂ and O₂ are taken as no richer than at 1000 K and 1 bar, and all else is at 0 K. Steam and hydrogen's other gaseous compounds are counted only as solids at 0 K, so in a crystal that hydrogen reduces easily the true formation energy is higher. With the Fermi level less than 1.59 eV above the valence-band top, or less than 0.78 eV below the conduction-band bottom, its energy is below zero, so it would form until it had pushed the Fermi level back.", "Only a few of its possible places were calculated, so a lower one may have been missed. Only the nearest neighbours are listed, so longer bonds may be left out. In such a compound of Bi, HSE06's gap may be too wide as well as too narrow, and the levels' depths err with it. The edges' error also passes into the formation energies of charged states, and of those with a shallow or localised carrier.", "The remaining notes are on the crystal's structure and ground state.", "The crystal's relaxation moved far from the starting structure."]}, "run_times": {"this_property": ["Our DFT code, r²SCAN single point (20 atoms, 30 k-points): 12 s on 4 vCPUs (Intel Xeon).", "Our DFT code, r²SCAN single point (20 atoms, 144 k-points): 11 s on 16 vCPUs (Intel Xeon).", "Our DFT code, r²SCAN single point with band energies, 2 runs (20 atoms, 30 k-points): 17 s (bands at 45 k-points) and 68 s (bands at 79 k-points) on 16 vCPUs (Intel Xeon).", "Our DFT code, r²SCAN single point with band energies, 2 runs (20 atoms): 22 s (30 k-points, bands at 15 k-points) and 26 s (72 k-points, bands at 4 k-points) on 4 vCPUs (Intel Xeon).", "Our DFT code, HSE06 single point with band energies (20 atoms, 30 k-points, bands at 4 k-points): 14 min on 16 vCPUs (Intel Xeon).", "Our DFT code, r²SCAN DFPT Γ-point phonons, permittivity and Born charges with their ground state (20 atoms, 30 k-points, 144-point k-mesh for the field's response in a reduced basis): 16 min on 16 vCPUs (Intel Xeon).", "pydefect, finite-size charge corrections, 13 runs: 2 to 4 s each on 4 vCPUs (Intel Xeon), summing to 31 s.", "Its runs, timed or not, include those on the perfect crystal, and any on an element, but not those behind its hull of competing phases."]}}